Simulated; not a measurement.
{"property": "migration barrier of a dopant or an impurity", "host": "TaC", "host_structure": "rock-salt", "guest": "B", "defect": "interstitial B", "definition": "The highest point of the lowest path that was found on which the guest can travel without end in at least one direction, counted from the defect's lowest form (a form is a relaxed local minimum). As for diffusion in equilibrium, the path needn't pass through that form, though a guest that starts there has to get out of it first. The guest may take a host atom's site while that atom stays beside it (within 3.3 Å for the lowest form, unless the path has a lower one, and about 4.7 Å on the way). It leaves out the energy to form the defect, and any trapping at others.", "method": "Plane-wave PAW DFT in our DFT code, on the host's r²SCAN lattice, with the supercell fixed and all atoms free. Forms were relaxed from many starts and joined by climbing-image elastic bands, in r²SCAN at 420 eV, in 128 sites with 2×2×2 k-points. In all it took 21 relaxations and 30 bands in r²SCAN. r²SCAN's barrier is from single points on the deciding structures, at 520 eV with 4×4×4 k-points. It has no spin polarisation. There is no zero-point, thermal, spin–orbit or added dispersion term.", "known_errors": "r²SCAN missed 13 measured barriers of H, C, N and O in elemental metals by 0.18 eV on average (at worst 0.60 too high). No compound was checked. The search can miss a lower form or path. A second one, with other random starts and twice the effort, moved 3 of 97 barriers by over 0.1 eV. VASP, on the same structures, came within 0.02 eV of 18 r²SCAN barriers of closed-shell defects in hosts with a gap, on average, and 0.11 at worst.", "migration_barrier_eV": {"r2SCAN": 1.3}, "r2SCAN_barrier_is_for_travel": "in all three dimensions", "directions": {"about": "These are r²SCAN's as relaxed, and those by extent count from form A. Directions and planes are in the conventional cell, and stand for their equivalents, which together may span more dimensions than one path does. All but the lowest had a lighter search, and so are upper bounds.", "r2SCAN_barriers_by_extent_of_travel_eV": {"in all three dimensions": 1.24}}, "path": {"about": "Structures and energies here are r²SCAN's as relaxed, before the final single points, and energies count from form A. A letter stands for all of a form's copies by symmetry, and a hop may be taken either way. Up to five of the lowest forms are listed, with those on the path. Other atoms than those named may lie well off their sites.", "forms": {"A": {"r2SCAN_energy_eV": 0.0, "is": "B between the sites. Nearest to the guest are 3 C at 1.66 to 1.67 Å and 1 Ta at 2.07 Å."}, "B": {"r2SCAN_energy_eV": 0.06, "is": "B between the sites. Nearest to the guest are 4 C at 1.75 to 1.78 Å."}, "C": {"r2SCAN_energy_eV": 0.68, "is": "B on a site of C, with a displaced C atom 1.6 Å from it. Nearest to the guest are 1 C at 1.59 Å."}, "D": {"r2SCAN_energy_eV": 0.8, "is": "B on a site of C, with a displaced C atom 1.5 Å from it. Nearest to the guest are 1 C at 1.49 Å."}, "E": {"r2SCAN_energy_eV": 1.96, "is": "B on a site of C, with a displaced C atom 3.2 Å from it. Nearest to the guest are 6 Ta at 2.23 to 2.25 Å."}}, "hops": [{"hop": 1, "between": ["A", "A"], "largest_moves": "B by 1.9 Å", "r2SCAN_energies_along_it_eV": [0.0, 0.24, 0.68, 1.24, 0.77, 0.2, 0.03], "is_the_highest": true}], "a_sequence_of_hops_that_repeats": [1], "at_the_highest_saddle": "Nearest to the guest are 2 C at 1.49 Å and 2 Ta at 2.02 Å."}, "r2SCAN_as_relaxed_by_sites_in_the_supercell_eV": {"128": 1.24}, "structures": {"about": "The cells are the host's r²SCAN ones. The atoms are those within 4.5 Å of the guest, in Å from it, as r²SCAN relaxed them. The saddle needn't lie beside the lowest form.", "space_group": "Fm-3m (225)", "conventional_cell_ang": [[4.462, 0.0, 0.0], [0.0, 4.462, 0.0], [0.0, 0.0, 4.462]], "supercell_ang": [[0.0, 8.924, 8.924], [8.924, 0.0, 8.924], [8.924, 8.924, 0.0]], "lowest_form": ["B 0.00 0.00 0.00", "C 0.86 0.86 1.13", "C -1.13 0.86 -0.87", "C 0.86 -1.13 -0.87", "Ta 1.20 1.20 -1.20", "Ta -1.43 1.00 1.42", "Ta 1.00 -1.43 1.42", "Ta -1.43 -1.43 -1.01", "C -1.34 -1.34 1.33", "C 0.96 3.26 -0.97", "C 3.26 0.96 -0.96", "C 0.96 0.96 -3.27", "Ta -1.29 3.16 -0.93", "Ta 3.16 -1.29 -0.93", "Ta 0.94 3.16 1.30", "Ta 3.16 0.94 1.30", "Ta -1.30 0.93 -3.17", "Ta 0.93 -1.30 -3.17", "C -1.30 3.18 1.29", "C 3.18 -1.30 1.29", "C -1.30 -1.30 -3.19", "Ta 0.93 0.93 3.52", "Ta -3.53 0.93 -0.94", "Ta 0.93 -3.53 -0.94", "C -1.30 0.94 3.57", "C 0.94 -1.30 3.57", "C -3.57 0.94 1.30", "C 0.94 -3.57 1.30", "C -3.57 -1.30 -0.95", "C -1.30 -3.57 -0.95", "Ta -1.29 -1.29 3.53", "Ta -3.53 -1.29 1.29", "Ta -1.29 -3.53 1.29"], "highest_saddle": ["B 0.00 0.00 0.00", "C 1.05 0.00 -1.05", "C -1.05 0.00 1.05", "Ta 1.43 0.00 1.43", "Ta -1.43 0.00 -1.43", "C 1.15 2.23 1.15", "C -1.15 -2.23 -1.15", "C -1.15 2.23 -1.15", "C 1.15 -2.23 1.15", "Ta -1.11 -2.29 1.11", "Ta -1.11 2.29 1.11", "Ta 1.11 -2.29 -1.11", "Ta 1.11 2.29 -1.11", "Ta 1.13 0.00 -3.38", "Ta 3.38 0.00 -1.13", "Ta -1.13 0.00 3.38", "Ta -3.38 0.00 1.13", "C 3.47 0.00 1.13", "C 1.13 0.00 3.47", "C -3.47 0.00 -1.13", "C -1.13 0.00 -3.47", "C 1.11 2.23 -3.34", "C -3.34 2.23 1.11", "C 3.34 2.23 -1.11", "C -1.11 2.23 3.34", "C 3.34 -2.23 -1.11", "C -1.11 -2.23 3.34", "C -3.34 -2.23 1.11", "C 1.11 -2.23 -3.34", "Ta 3.37 -2.24 1.12", "Ta 1.12 -2.24 3.37", "Ta -3.37 2.24 -1.12", "Ta -1.12 2.24 -3.37", "Ta -3.37 -2.24 -1.12", "Ta 3.37 2.24 1.12", "Ta 1.12 2.24 3.37", "Ta -1.12 -2.24 -3.37"]}, "warnings_in_any_run_including_those_set_aside": {"cutoff_below_recommended": "The cutoff of 420 eV is below the recommended 500 eV.", "neb_end_point": "The last end point has a residual force of 0.111 eV/Å, so the barrier from this end point is underestimated."}, "run_times": ["a stretch of the search, which is many r²SCAN relaxations and elastic bands, in our DFT code, 3 runs (129 atoms): 4,050 to 6,435 s each on 16 vCPUs (AMD EPYC).", "r²SCAN single point, at the higher cutoff and on the finer mesh, in our DFT code, 4 runs (129 atoms): 334 to 453 s each on 16 vCPUs (AMD EPYC)."]}